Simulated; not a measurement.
{"formula": "YCo3C", "space_group": "Pm-3m", "property": "electric field gradients and quadrupole couplings", "method": {"name": "r²SCAN", "program": "dft", "known_error": "In our tests on 74 crystals, none a known magnet or with a U, 83 quadrupole couplings lay typically 10% from the measured ones, but small ones can be far off, and in four salts with nearly degenerate d orbitals Fe's Mössbauer splittings were mostly 1.6 to 3 times too large."}, "notes": ["The gradients are for atoms at rest. Vzz is the tensor's principal value of largest size. A coupling is the size of eQVzz/h, for the isotope's tabulated quadrupole moment Q (Stone, IAEA, INDC(NDS)-0833, 2021).", "The gradients are those of the magnetic state, whose order, uneven filling of the orbitals or slight distortion can give a site a gradient or an asymmetry that the structure's symmetry forbids. Where it makes a site's atoms differ, the largest is given. An NQR line leaves out the hyperfine field of that order, which would split it.", "The remaining notes are on the crystal's structure and ground state.", "r²SCAN puts the magnetic metals Cr, Fe and Co too low in energy beside many of their compounds, so one that has been made can seem unstable, most of all where that element is among its competing phases.", "r²SCAN can give a metal moments that are too large, or that the real one lacks, and can choose the wrong order."], "values": {"sites": {"Y": {"Vzz_1e21_V_per_m2": 0.0}, "Co": {"Vzz_1e21_V_per_m2": -4.56, "asymmetry": 0.0, "Vzz_axis": "along ⟨100⟩ (towards a neighbouring C)", "isotope": "59Co", "quadrupole_coupling_size_MHz": 46.3, "highest_NQR_line_MHz": 9.91}, "C": {"Vzz_1e21_V_per_m2": 0.0}}}, "structure": {"cell": {"a": 3.953}, "sites": [["Y", "1a", 0, 0, 0], ["Co", "3c", 0, 0.5, 0.5], ["C", "1b", 0.5, 0.5, 0.5]], "relaxed_in": "r²SCAN", "starting_structure": "a calculated one from the Alexandria database"}, "ground_state": {"method": "r²SCAN", "program": "dft", "energy_above_hull_meV_per_atom": 192, "magnetic_order": "ferromagnetic"}, "notes_on_the_results": {"notes": ["Among the atoms of Co, Vzz lies along 3 different directions.", "By Löwdin's projections, Co's d orbitals hold 7.79 electrons, and dxy + dx²−y² − (dxz + dyz)/2 − dz² is +0.26, with z along the axis of Vzz. These counts move charge from anions to cations, so they compare only between sites with like neighbours, and to about 0.03 electron. A positive imbalance makes Vzz more positive, but uneven p orbitals, which aren't counted, often outweigh it."]}, "run_times": {"this_property": ["r²SCAN single point with electric field gradients, 2 runs (5 atoms, spin-polarised): 71 s (3,456 k-points) and 1.9 min (6,912 k-points) on 4 vCPUs (Intel Xeon).", "r²SCAN single point (5 atoms, 1,458 k-points, spin-polarised): 47 s on 4 vCPUs (Intel Xeon).", "Together these used 15 vCPU-minutes."]}}